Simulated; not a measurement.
{"formula": "C8H10N2O2", "space_group": "P2_1", "property": "relaxed structure and formation energy", "method": {"name": "r²SCAN+rVV10", "program": "dft", "known_error": "On molecular and organic crystals with hydrogen in our tests, none with a Hubbard U, it put 14 formation energies 0.1 eV per atom below their measured enthalpies, and made volumes 5% too small, on average. Its competing phases and elements may have used any of our builds. Put on one zero, their energies agreed within 0.13 meV per atom in nine of ten, but about one magnetic run in fifty ended in another state."}, "notes": ["The hull is built from a list of measured and predicted phases of these elements, in the same method. Most of those were relaxed by a learned potential and then loosely by DFT, which in a few left the potential's cell as it was.", "The formation energy leaves out zero-point energy, which matters with so much hydrogen, and in our tests those of compounds rich in N–H bonds lay 0.06 to 0.19 eV per atom below their measured enthalpies.", "The cohesive energy is relative to free atoms, and not to free molecules.", "An organic compound can lie far above the hull and still keep, since its bonds change only over high barriers.", "The groups are judged by their atoms' distances, and leave out bonds to metals.", "A label such as C1 counts that element's sites, in the structure's order.", "The formation energy is relative to graphite, H₂ molecules, O₂ molecules and N₂ molecules.", "Our list of phases has no other structure of this formula, so none was compared.", "In a crystal of molecules, the gap in r²SCAN+rVV10 was typically 35 to 45% narrower than by G₀W₀ in our tests."], "structure": {"cell": {"a": 6.312, "b": 3.968, "c": 15.626, "beta": 98.78}, "sites": [["C", "2a", 0.0019, 0, 0.3537], ["C", "2a", 0.0677, 0.0495, 0.2734], ["C", "2a", 0.1304, 0.1199, 0.4279], ["C", "2a", 0.2271, 0.2375, 0.7993], ["C", "2a", 0.2561, 0.2261, 0.2673], ["C", "2a", 0.2976, 0.0597, 0.884], ["C", "2a", 0.3187, 0.2929, 0.4227], ["C", "2a", 0.38, 0.3464, 0.3419], ["H", "2a", 0.033, 0.2224, 0.9389], ["H", "2a", 0.081, 0.075, 0.4904], ["H", "2a", 0.145, 0.3672, 0.6404], ["H", "2a", 0.1931, 0.041, 0.7498], ["H", "2a", 0.3004, 0.6897, 0.0086], ["H", "2a", 0.3027, 0.2697, 0.2043], ["H", "2a", 0.3289, 0.0353, 0.0646], ["H", "2a", 0.3615, 0.3911, 0.7846], ["H", "2a", 0.4154, 0.3893, 0.4808], ["H", "2a", 0.4748, 0.9865, 0.6632], ["O", "2a", 0.0432, 0.4371, 0.8031], ["O", "2a", 0.463, 0.8866, 0.8917], ["N", "2a", 0.1753, 0.0905, 0.9458], ["N", "2a", 0.2205, 0.9009, 0.0228]], "relaxed_in": "r²SCAN+rVV10", "before_relaxation": {"source": "a measured one from the Crystallography Open Database", "space_group": "P2_1", "cell": {"a": 6.34, "b": 4.059, "c": 15.948, "beta": 99.22}, "sites": [["C", "2a", 0.0044, 0, 0.3509], ["C", "2a", 0.0709, 0.0407, 0.2728], ["C", "2a", 0.1304, 0.1243, 0.4234], ["C", "2a", 0.2239, 0.2316, 0.7996], ["C", "2a", 0.2592, 0.2105, 0.2668], ["C", "2a", 0.2937, 0.0606, 0.8831], ["C", "2a", 0.3175, 0.2915, 0.4186], ["C", "2a", 0.3801, 0.3334, 0.3398], ["H", "2a", 0.067, 0.2248, 0.9326], ["H", "2a", 0.0878, 0.0941, 0.4761], ["H", "2a", 0.1228, 0.3911, 0.6453], ["H", "2a", 0.1931, 0.0691, 0.7547], ["H", "2a", 0.285, 0.7178, 0.0068], ["H", "2a", 0.3027, 0.2405, 0.2143], ["H", "2a", 0.322, 0.0418, 0.0594], ["H", "2a", 0.3382, 0.3721, 0.7867], ["H", "2a", 0.4003, 0.3748, 0.4674], ["H", "2a", 0.4941, 0.9463, 0.6639], ["O", "2a", 0.0379, 0.4251, 0.8033], ["O", "2a", 0.4591, 0.8915, 0.8913], ["N", "2a", 0.174, 0.0918, 0.944], ["N", "2a", 0.2205, 0.9144, 0.0212]]}}, "values": {"formation_energy_eV_per_atom": -0.198, "energy_above_hull_meV_per_atom": 231, "cohesive_energy_eV_per_atom": 4.76, "band_gap_eV": 4.13, "gap_is_direct": false, "least_direct_gap_eV": 4.15, "density_g_per_cm3": 1.43, "volume_Å3_per_atom": 8.79, "magnetic_order": "none", "covalent_groups_of_non_metals_per_formula_unit": {"C8H10N2O2": 1}, "dimensions_of_bonding": 0, "is_polar": true, "nearest_neighbours_Å": {"H–N": 1.02, "C–H": 1.08, "C–O": 1.24}, "neighbours": {"C1, C3, C5, C7 and C8": "1 H at 1.08 to 1.09 Å and 2 C at 1.39 to 1.40 Å (C–C–C 119 to 121°)", "C2": "1 O at 1.37 Å and 2 C at 1.39 and 1.40 Å", "C4": "2 H at 1.10 Å (109° apart), 1 O at 1.41 Å and 1 C at 1.51 Å (O–C–C 111°)", "C6": "1 O at 1.24 Å, 1 N at 1.33 Å (O–C–N 124°) and 1 C at 1.51 Å", "H1": "1 N at 1.03 Å, facing 1 N at 1.93 Å (N–H···N 155°)", "H2, H3, H4, H6, H8, H9 and H10": "1 C at 1.08 to 1.10 Å", "H5": "1 N at 1.02 Å, facing 1 O at 2.32 Å (N–H···O 125°)", "H7": "1 N at 1.02 Å, facing 1 O at 1.96 Å (N–H···O 160°)", "O1": "2 C at 1.37 and 1.41 Å (117° apart)", "O2": "1 C at 1.24 Å", "N1": "1 H at 1.03 Å, 1 C at 1.33 Å and 1 N at 1.41 Å (C–N–N 120°)", "N2": "2 H at 1.02 Å (105° apart) and 1 N at 1.41 Å"}, "lowest_mixture_of_other_formulas": [{"formula": "NH3·H2O", "space_group": "Pbca", "share_of_atoms": 0.636, "formation_energy_eV_per_atom": -0.675}, {"formula": "C", "share_of_atoms": 0.364}], "energy_above_that_mixture_meV_per_atom": 231}, "measured": ["Measured at 100 K: a = 6.340 Å, b = 4.059 Å, c = 15.948 Å and β = 99.22° (Fun et al., Acta Crystallographica E, 2010; COD 2224638). The relaxed volume is 4.5% smaller. In the measured cell, the relaxed fractional coordinates put every atom but H within 0.08 Å of its measured place, and every H within 0.26 Å. A measured place of H is often rough, above all where it was found with X-rays, which hardly see H and put it too near the atom that it is bonded to.", "Measured: volume 9.21 Å³/atom (100 K, diffraction)."], "notes_on_the_results": {"notes": ["DFT reaches this structure both by itself and after a learned potential has taken the relaxation's first steps. No distortion of lower symmetry was looked for, except any that an order of spins or orbitals brings, so the crystal may be unstable against one.", "The strongest bonds, judged by their lengths, form separate C₈H₁₀O₂N₂ groups, and the shortest contact between those is H–N at 1.93 Å. Between atoms other than H it is N–N at 2.89 Å.", "No moments survive from a start with parallel spins.", "The band gap is indirect, from the zone-boundary point k = (0, 0, 0.5) to the zone-boundary point k = (0.5, 0.5, 0). The least direct gap lies at the zone-boundary point k = (0, 0, 0.5). Here k is in the reciprocal axes of the conventional cell."]}, "run_times": {"relaxation_and_ground_state": ["The learned potential PET-MAD, first guess at the structure, which DFT may not use (44 atoms): 30 s on 4 vCPUs (Intel Xeon).", "r²SCAN+rVV10 single point, 2 runs (44 atoms, 24 k-points, spin-polarised): 14 to 15 s each on 16 vCPUs (AMD EPYC).", "r²SCAN+rVV10 relaxation, 3 runs (44 atoms): from 18 s (18 k-points, 11 steps) to 25 s (24 k-points, 14 steps) on 16 vCPUs, summing to 63 s.", "r²SCAN+rVV10 single point with band energies, 2 runs (44 atoms, 24 k-points): 19 s (bands at 68 k-points) and 21 s (bands at 30 k-points) on 16 vCPUs.", "Together these used 37 vCPU-minutes."]}}